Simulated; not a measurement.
{"formula": "MgV2O5", "space_group": "Cmcm", "property": "core-level binding energy in X-ray photoemission", "of": {"line": "Mg 2p3/2"}, "method": {"name": "HSE06 without the valence electrons' spin–orbit coupling, with a core electron taken out of one atom in a supercell of 96 atoms, and the valence electrons relaxed (ΔSCF)", "program": "dft", "known_error": "In our tests without moments, this calculation in HSE06 missed 25 measured lines of B to Ti by 0.45 eV on average, mostly on the low side."}, "notes": ["The spins were started in the crystal's antiferromagnetic order, but without its U.", "Counted from the valence band's top, an energy tells as much of that top as of the atom's charge, and a spectrum that is counted from the Fermi level would lie higher.", "The energies are the calculation's own, with no measured line to set their scale. In the supercell, the DFT code's search for a lower state of the electrons was off. Satellites, vibrations and surfaces are left out.", "The remaining notes are on the crystal's structure and ground state.", "r²SCAN+U can choose the wrong magnetic order, or give one to a crystal that really has none.", "A U can give moments to a compound with one d electron that really has none, as it does the metal SrVO₃, and VO₂, whose ions really pair."], "structure": {"cell": {"a": 3.673, "b": 9.99, "c": 11.019}, "sites": [["Mg", "4c", 0, 0.1114, 0.25], ["V", "8f", 0, 0.1998, 0.5971], ["O", "4c", 0, 0.6982, 0.25], ["O", "8f", 0, 0.0408, 0.6273], ["O", "8f", 0, 0.2363, 0.078]], "relaxed_in": "r²SCAN+U (U = 1 eV on V)", "starting_structure": "a calculated one from the Materials Project"}, "values": {"binding_energy_from_the_valence_band_top_eV": 48.28, "counted_from": "the valence band's top"}, "ground_state": {"method": "r²SCAN+U", "program": "dft", "energy_above_hull_meV_per_atom": 20, "magnetic_order": "antiferromagnetic"}, "notes_on_the_results": {"notes": ["The same calculation in plain r²SCAN gives 51.16 eV. Part of that difference is the core's own, and alike in all of the element's crystals.", "The hole leaves the supercell charged. The DFT code adds 0.50 eV for its periodic images, with the electrons' permittivity of 3.6 to 4.0 that it gives in PBEsol+U."]}, "run_times": {"this_property": ["HSE06 single point (32 atoms, 12 k-points, spin-polarised): 5.0 min on 16 vCPUs (AMD EPYC).", "PBEsol+U DFPT permittivity and Born charges with their ground state (32 atoms, 48 k-points, 64-point k-mesh for the field's response in a reduced basis, spin-polarised): 8.7 min on 16 vCPUs (AMD EPYC).", "pydefect, image-charge correction: 2 s on 4 vCPUs (AMD EPYC).", "HSE06 ΔSCF core-level binding energy from a ground state and a core-hole run (96 atoms, 4 k-points, spin-polarised): 46 min on 32 vCPUs (Intel Xeon).", "r²SCAN+U single point (32 atoms, 12 k-points, spin-polarised): 17 s on 4 vCPUs (AMD EPYC).", "r²SCAN single point (32 atoms, 12 k-points, spin-polarised): 45 s on 4 vCPUs (AMD EPYC).", "r²SCAN ΔSCF core-level binding energy from a ground state and a core-hole run (96 atoms, 4 k-points, spin-polarised): 3.0 min on 16 vCPUs (AMD EPYC).", "Together these used 29 vCPU-hours."]}}